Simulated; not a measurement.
{"formula": "Ti3SnO8", "space_group": "Immm", "property": "surface energy and band edges", "of": {"face": "(0 1 1)", "terminations": ["2 O, with 2 Ti at 0.89 Å beneath it as cut", "2 O, with TiSn at 0.93 Å beneath it as cut"]}, "method": {"name": "r²SCAN on a slab, with HSE06 for the band edges that are marked so", "program": "dft", "known_error": "In our tests on ten faces, ionisation energies were on average 0.4 eV off in HSE06 and 0.8 in r²SCAN, and up to 1.1 and 1.7 too low (MgO), and seven faces' affinities 0.3 and 0.4 eV off on average, and up to 0.9 and 1.2; the surface energy is untested."}, "notes": ["The cut breaks 10.7 Ti–O (1.97 to 2.02 Å) and 3.6 Sn–O (2.04 Å) bonds per nm², for the two new faces together.", "The slab's two sides differ, so its energy and stress are their means, and any pair of numbers is in the order of the terminations.", "The slab is bare and stoichiometric. A learned potential (PET-OMat) chose its cut and starting positions, from which r²SCAN relaxed it, with its middle held. A reconstruction may have been missed.", "The values leave out spin–orbit coupling.", "The remaining notes are on the crystal's structure and ground state.", "Another structure of this formula, one from Alexandria in space group P2, lies 14 meV per atom below the crystal.", "The gap in r²SCAN is typically 20 to 30% too narrow, by our tests."], "caution": "Some of these results are doubtful; see the notes after them.", "values": {"mean_surface_energy_J_per_m2": 1.01, "ionisation_energy_eV": [7.8, 7.9], "electron_affinity_eV": [5.59, 5.69], "ionisation_energy_hse06_eV": [8.59, 8.71], "electron_affinity_hse06_eV": [5.21, 5.33], "mean_tensile_surface_stress_averaged_over_directions_N_per_m": 0.2, "outer_atoms_move_out_from_slab_middle_A": [{"O": 0.04}, {"O": 0.09}]}, "structure": {"cell": {"a": 6.032, "b": 6.565, "c": 6.568}, "sites": [["Ti", "2a", 0, 0, 0], ["Ti", "4f", 0.2513, 0.5, 0], ["Sn", "2b", 0, 0.5, 0.5], ["O", "4i", 0, 0, 0.3072], ["O", "4j", 0.5, 0, 0.3105], ["O", "8n", 0.2384, 0.1997, 0]], "relaxed_in": "r²SCAN", "starting_structure": "an ordered model of a disordered alloy, made by putting other elements into a structure from the Materials Project or the Crystallography Open Database and relaxing it with the learned potential PET-OMat", "slab": {"atoms": 60, "thickness_A": 23.2, "surface_cell": {"a": 5.54, "b": 5.54, "gamma": 114.0}}}, "ground_state": {"method": "r²SCAN", "program": "dft", "energy_above_hull_meV_per_atom": 37, "magnetic_order": "none"}, "notes_on_the_results": {"notes": ["The surface stress isn't converged with thickness: a thinner slab gives 0.5 N/m."]}, "run_times": {"this_property": ["The learned potential PET-OMat, first guess at the structure, which DFT may not use (12 atoms): 8 s on 4 vCPUs (AMD EPYC).", "The learned potential PET-OMat, screening and relaxations of candidate slabs, 3 runs (at most 128 atoms): from 83 s (1 face) to 7.2 min (13 faces) on 16 vCPUs (AMD EPYC), summing to 11 min.", "r²SCAN relaxation in a fixed cell, 6 runs (9 k-points, cell with vacuum): from 11 s (48 atoms, 6 steps) to 40 s (60 atoms, 9 steps) on 16 vCPUs (AMD EPYC), summing to 2.3 min.", "r²SCAN single point, 6 runs (16 k-points, cell with vacuum): from 13 s (48 atoms) to 28 s (72 atoms) on 16 vCPUs (AMD EPYC), summing to 2.1 min.", "r²SCAN single point, 7 runs: from 8 s (12 atoms, 128 k-points) to 45 s (36 atoms, 16 k-points, cell with vacuum) on 4 vCPUs (AMD EPYC), summing to 2.4 min.", "r²SCAN single point with band energies, 3 runs (16 k-points, cell with vacuum): from 41 s (72 atoms, bands at 16 k-points) to 51 s (60 atoms, bands at 24 k-points) on 16 vCPUs (AMD EPYC), summing to 2.2 min.", "r²SCAN single point with band energies (12 atoms, 4×4×4 k-mesh, bands at 1 k-point): 6 s on 4 vCPUs (AMD EPYC).", "HSE06 single point (12 atoms, 4×4×4 k-mesh): 9 s on 16 vCPUs (AMD EPYC).", "HSE06 single point, 3 runs (cell with vacuum): from 3.0 min (36 atoms, 9 k-points) to 4.0 min (48 atoms, 4 k-points) on 16 vCPUs (AMD EPYC), summing to 11 min.", "Together these used 7.7 vCPU-hours.", "These runs were for 3 cuts of its faces together."]}}